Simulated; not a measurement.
{"formula": "InAl4Sb5", "space_group": "Imm2", "property": "band gap", "method": {"name": "HSE06, without phonons or spin–orbit coupling, but for the values that name the coupling", "program": "dft", "known_error": "In our tests on 150 semiconductors to which it gave 1 to 4 eV, HSE06 missed the measured gap by 0.3 eV on average, and was up to about 1 eV too narrow in ionic ones."}, "notes": ["HSE06's band edges were sought on its k-mesh, at points where the ground state's bands lie at or near their edges, and where its own levels pointed to a narrower gap. So a place that symmetry doesn't fix is usually taken from those bands, and is only rough.", "The change that spin–orbit coupling makes to the gap is from HSE06 made self-consistent with it.", "In our tests on 16 gaps under 4 eV, HSE06 with the coupling was 0.2 eV narrower than measured on average, and it can be 1 eV narrower in an ionic crystal.", "Coordinates of k are in the reciprocal axes of the conventional cell."], "values": {"band_gap_eV": 1.6, "gap_type": "indirect", "valence_top_at": "Γ", "conduction_bottom_at": "near k = (0.42, 0, 0)", "least_direct_gap_eV": 1.68, "least_direct_gap_at": "zone-boundary point k = (0, 1, 0)", "band_gap_with_spin_orbit_eV": 1.41, "least_direct_gap_with_spin_orbit_eV": 1.61}, "structure": {"cell": {"a": 4.402, "b": 22.027, "c": 6.228}, "sites": [["In", "2a", 0, 0, 0], ["Al", "4d", 0, 0.2022, 0.0002], ["Al", "4d", 0, 0.3975, 0.9989], ["Sb", "2b", 0, 0.5, 0.2243], ["Sb", "4d", 0, 0.1053, 0.2563], ["Sb", "4d", 0, 0.3, 0.2546]], "relaxed_in": "r²SCAN+rVV10", "starting_structure": "a calculated one, made by putting other elements into a structure from the Materials Project or the Crystallography Open Database and relaxing it with the learned potential PET-OMat"}, "ground_state": {"method": "r²SCAN+rVV10", "program": "dft", "energy_above_hull_meV_per_atom": 3, "band_gap_eV": 1.28, "band_gap_with_spin_orbit_eV": 1.11, "magnetic_order": "none"}, "run_times": {"this_property": ["HSE06 single point with band energies, 2 runs (10 atoms): 54 s (15 k-points, bands at 2 k-points) and 2.9 min (64 k-points, bands at 3 k-points) on 16 vCPUs (AMD EPYC).", "HSE06+SOC single point with band energies (10 atoms, 15 k-points, bands at 2 k-points): 1.8 min on 16 vCPUs (AMD EPYC).", "Together these used 89 vCPU-minutes."]}}